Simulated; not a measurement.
{"formula": "Y4RhAu3", "space_group": "P4/mmm", "property": "electric field gradients and quadrupole couplings", "method": {"name": "r²SCAN", "program": "dft", "known_error": "In our tests on 74 crystals, 83 quadrupole couplings of various elements lay typically 10% from the measured ones, and within 25% four times in five, though small ones can be far off."}, "notes": ["Spin–orbit coupling is left out, which can move the gradients at and beside Au. In our tests it moved some heavy elements' by next to nothing, and Bi's in Bi₂Se₃ by over half."], "caution": "Some of these results are doubtful; see the notes after them.", "values": {"sites": null}, "structure": {"cell": {"a": 3.538, "c": 14.227}, "sites": [["Y", "2g", 0, 0, 0.1166], ["Y", "2g", 0, 0, 0.3724], ["Rh", "1c", 0.5, 0.5, 0], ["Au", "1d", 0.5, 0.5, 0.5], ["Au", "2h", 0.5, 0.5, 0.2448]], "relaxed_in": "r²SCAN", "starting_structure": "a calculated one from the Alexandria database"}, "ground_state": {"method": "r²SCAN", "program": "dft", "energy_above_hull_meV_per_atom": 39, "magnetic_order": "none"}, "notes_on_the_results": {"notes": ["The gradients are for atoms at rest. Vzz is the tensor's principal value of largest size, in 10²¹ V/m², and η its asymmetry. C_Q is the size of eQVzz/h, for ¹⁹⁷Au, which has spin 3/2 and Q = +547 mb (Stone, IAEA, INDC(NDS)-0833, 2021). A site's number counts its element's sites in the structure's order. None is given as a value, since a gradient at Au didn't settle.", "The gradient at Au1 didn't settle, since its Vzz of about +0.86 changes by 0.57 on a coarser mesh of k-points.", "At Au2, Vzz = −1.54 along c and η = 0, so ¹⁹⁷Au has C_Q = 20.4 MHz and its NQR line at 10.2 MHz. A coarser mesh of k-points changes it by 21%.", "By Löwdin's projections, Au2's d orbitals hold 9.60 electrons, and dxy + dx²−y² − (dxz + dyz)/2 − dz² is 0.00, with z along the axis of Vzz. These counts move charge from anions to cations, so they compare only between sites with like neighbours, and to about 0.03 electron. A positive imbalance makes Vzz more positive, but uneven p orbitals, which aren't counted, often outweigh it.", "Vzz at other sites: Y1 +0.81, Y2 −0.85, Rh −0.51. Vzz at Rh is unsure, since it changes much with the k-points.", "At another element's site that isn't called unsure, a coarser mesh of k-points may change the gradient by up to a quarter, or by 0.04 × 10²¹ V/m² where it is small."]}, "run_times": {"this_property": ["r²SCAN single point with electric field gradients (8 atoms, 2,048 k-points, 800 eV cutoff): 29 s on 16 vCPUs (AMD EPYC).", "r²SCAN single point with electric field gradients (8 atoms, 972 k-points, 800 eV cutoff): 61 s on 4 vCPUs (AMD EPYC).", "r²SCAN single point (8 atoms, 484 k-points): 20 s on 4 vCPUs (AMD EPYC).", "Together these used 13 vCPU-minutes."]}}